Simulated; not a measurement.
{"step": "Ni(iPr-amd)2* → Ni(iPr-amd)* + iPr-amd*", "covered_by": "Al*, 20 in the cell, or 12.2 a nm²", "abbreviations": {"iPr-amd": "N,N'-diisopropylacetamidinate, C8H17N2"}, "face": "NiAl(110)", "about": "Part of a network of reactions for the thermal atomic layer deposition of NiAl on itself. The slab was cut from the crystal at rev-vdW-DF2's lattice (a = 2.881 Å), and is 6.2 Å thick, with its lowest 50% of atoms held and Al and Ni outermost. In rev-vdW-DF2 it had the lowest surface energy of 8 endings of 5 low-index faces that aren't polar, each in its smallest cell, at chemical potentials midway between those of the film's equilibria with its two neighbouring solids. In rev-vdW-DF2's tests of this slab with Cl, CO and an adatom, a finer k-mesh than the energies' moved an energy of adsorption by up to 0.02 eV (1.2%), a wider cell (where the site was the same) by 0.01 eV (1.1%), and more held layers by 0.04 eV (2.9%), where the percentages are of those energies' mean size.", "method": "Plane-wave PAW DFT in our DFT code. rev-vdW-DF2 made the structures and vibrations, from starts that learned potentials proposed, and r²SCAN+rVV10, optB88-vdW and RPBE are single points on those structures. optB88-vdW is close kin to rev-vdW-DF2, so their agreement shows little. RPBE has no dispersion, so it binds large fragments too weakly, to the slab and to each other. A star marks what is adsorbed. Energies are electronic, with no zero-point energy unless they say so. PET-MAD ran with D3 dispersion. The slab is Al56Ni56, with its lowest 56 atoms held, in a cell of 1.64 nm² by 27.5 Å, with a dipole correction. Its k-mesh is 2×2 shifted for structures and 3×3 for energies, which are extrapolated from a Gaussian smearing of 0.2 eV. Each energy had a search for lower electronic states. rev-vdW-DF2's also tested for a magnet, and the other methods have spin only where it found one. In a bond or a structure the slab's atoms are marked (s) and the layer's (l), and z is from the slab's highest atom under the layer alone. Atoms count as bonded within 1.22 times the sum of their covalent radii plus 0.1 Å, and hollows of different stacking aren't told apart. Wavenumbers are with the slab held still, so by the reduced mass the stretch of a bond to one of its atoms is too low, by up to about half where that atom is much the lighter. The layer is held still too, so the stretch of a heavy atom's bond to one of its light atoms can be several times too low. The layer serves as the surface. Its atoms stay near their places in the lowest arrangement found in which all touch the slab, and none of the slab's moves by over about 1.8 Å. Each energy is taken against that layer alone. Whatever the equation names is added to the whole layer. Whether such a layer would form, or last at a process's temperature, isn't tested here. Each reactant and product is at its lowest found, in a cell of its own with the whole layer. But Ni(iPr-amd)2* was sought by landing the free molecule, so a lower form may lie behind a barrier. A path may pass through such a form, and the values still count from the given one.", "the_layer_alone_in_rev-vdW-DF2": {"copies_by_their_bonds": {"Al to 1 Al and 2 Ni": 10, "Al to 2 Al and 1 Ni": 6, "Al to 2 Al and 2 Ni": 4}, "contacts_of_bonding_length_between_copies": {"Al–Al": 47}}, "search": "The learned potential PET-MAD began 32 scans, and refined the lowest. Another search began from a low pose of Ni(iPr-amd)2* that DFT had relaxed. DFT tried only the lowest few paths, and a lower one may exist. Moves between sites are taken to be faster than the step.", "known_errors": ["Against 15 barriers of small molecules on Ru, Rh, Ir and NiAl, derived from measurements (three are those of functionals that match molecular beams, one of them RPBE), the mean absolute error was 0.41 eV (46% of the mean size) in rev-vdW-DF2, 0.50 (55%) in r²SCAN+rVV10, 0.35 (39%) in optB88-vdW and 0.16 (18%) in RPBE. On average rev-vdW-DF2 put the 7 from the gas 0.56 eV (77%) too low, the 5 splittings on the surface 0.29 eV (31%) too low and the 3 recombinations 0.28 eV (22%) too high. In rev-vdW-DF2, 29 differences between them of over 0.2 eV (0.87 on average) were 58% off, and 86% had the right sign. So rev-vdW-DF2 missed our pass mark (0.2 eV and 25%, with differences under 50% off and 85% right in sign). RPBE met it. Trends between faces are barely tested. No measured case had a halogen, a precursor or a large ligand, or was on Mo or a silicide.", "In all 26 whole reactions that were checked against tabulated enthalpies (of metal halides, carbonyls and RuO₄), all four methods put the way from the gaseous precursor to the film too far uphill, by a mean 1.6 to 1.9 eV a molecule (47% to 57% of the mean size). Their spread doesn't show this error, and how it's shared among the steps is unknown.", "That check is of clean faces. Among spectators only two values were checked, water's binding among O on Ru and CO's barrier to burning among O on Rh (with 0.44 of a layer, against the measured 0.5), and the mean absolute error was 0.18 eV (20% of the mean size) in rev-vdW-DF2, 0.33 (37%) in r²SCAN+rVV10, 0.18 (21%) in optB88-vdW and 0.27 (30%) in RPBE. These are too few for a pass.", "A lower arrangement may exist. A fragment that is no step's reactant has seldom had such a start.", "Of 161 random states and tops on covered faces, a search twice as long from another seed found one lower by over 0.1 eV for 29 (18%), by 1.12 eV at most, and only a higher one for 25. It found one for 1 of the 2 that had none.", "In 14 random cases with no spin in the narrower cells, VASP's r²SCAN+rVV10 gave the saddles' heights over their two ends within 0.008 eV of this program's on average (1.0% of their mean size), and 0.04 eV at worst."], "outcome": "The top is a saddle that was converged on DFT's forces, with a negative curvature along its mode. DFT relaxations from its two sides gave the structures before and after it. Those could stop at 0.05 eV/Å, so either may be a shelf and no true minimum.", "top_above_the_reactants_eV": {"covered": {"rev-vdW-DF2": 0.23, "r²SCAN+rVV10": 0.34, "optB88-vdW": 0.21, "RPBE": 0.26, "range": "0.13 eV, 50% of their mean size (0.13 eV without RPBE)"}, "clean": {"rev-vdW-DF2": 0.21, "r²SCAN+rVV10": 0.03, "optB88-vdW": 0.19, "RPBE": 0.27}}, "top_above_the_free_molecule_eV": {"covered": {"rev-vdW-DF2": -3.25, "r²SCAN+rVV10": -3.09, "optB88-vdW": -3.65, "RPBE": -0.39, "range": "3.26 eV, 126% of their mean size (0.56 eV without RPBE)", "signs": "agree"}, "clean": {"rev-vdW-DF2": -1.86, "r²SCAN+rVV10": -2.19, "optB88-vdW": -2.18, "RPBE": 1.26}}, "rise_of_the_top_from_the_clean_face_eV": {"rev-vdW-DF2": -1.38, "r²SCAN+rVV10": -0.9, "optB88-vdW": -1.48, "RPBE": -1.65, "range": "0.75 eV, 55% of their mean size (0.58 eV without RPBE)", "signs": "agree"}, "rates": {"about": "By transition-state theory, at kT/h over the highest in free energy of the top and the two sides, with no tunnelling, diffusion or count of equivalent paths. Where two fragments meet, a constant is per site, and is to be multiplied by both coverages. The adsorbate's atoms vibrate harmonically on a rigid slab, with imaginary modes and those under 50 cm⁻¹ raised to that, which understates the entropy of what is loosely bound. They leave out the layer's own vibrations and the entropy of its arrangements. The products apart have no energy here, so no rise to them is counted.", "°C": [200, 300, 400], "forward": {"rev-vdW-DF2_zero_point_change_to_the_top_eV": -0.01, "rev-vdW-DF2_prefactor_over_the_top_at_300_°C_per_s": "2.4e+12", "log10_rate_constant_per_s": {"rev-vdW-DF2": [10.1, 10.5, 10.8], "r²SCAN+rVV10": [8.8, 9.5, 9.9], "optB88-vdW": [10.3, 10.6, 10.9], "RPBE": [9.7, 10.2, 10.5], "range": [1.5, 1.1, 1.0], "range_without_RPBE": [1.5, 1.1, 1.0]}}, "from_the_gas": {"about": "Of an ideal gas that is trapped at every collision, and then either leaves or takes this step, on 15 sites a nm².", "collisions_per_site_and_s_at_10_Pa": [4400.0, 4000.0, 3700.0], "log10_chance_per_collision": {"rev-vdW-DF2": [0.0, 0.0, 0.0], "r²SCAN+rVV10": [0.0, 0.0, 0.0], "optB88-vdW": [0.0, 0.0, 0.0], "RPBE": [-6.0, -6.6, -7.0], "range": [6.0, 6.6, 7.0], "range_without_RPBE": [0.0, 0.0, 0.0]}}}, "in_rev-vdW-DF2": {"apart": {"Ni(iPr-amd)2*": "Ni to 4 Al; N to 1 Al (×2)"}, "along_the_path": {"before": {"eV_against_the_top_on_the_structures_mesh": -0.23, "parting_Ni1–N18_Å": 2.03, "bonded": "Ni to 4 Al; N to 1 Al (×2)"}, "top": {"eV_against_the_top_on_the_structures_mesh": 0.0, "parting_Ni1–N18_Å": 3.34, "bonded": "Ni to 4 Al; N to 1 Al (×2); N to 2 Al"}, "after": {"eV_against_the_top_on_the_structures_mesh": -0.01, "parting_Ni1–N18_Å": 3.47, "bonded": "Ni to 4 Al; N to 1 Al (×2); N to 2 Al"}}, "at_the_top": {"bonds_to_the_slab_Å": {"Ni1–Al(l)": [2.31, 2.32, 2.37, 2.72], "N7–Al(l)": [2.04], "N18–Al(l)": [2.05, 2.47], "N34–Al(l)": [1.91]}, "own_bonds_Å": {"C2–C6": 1.52, "C6–N7": 1.33, "N7–C8": 1.5, "C8–C10": 1.54, "C8–C14": 1.52, "C6–N18": 1.38, "N18–C19": 1.51, "C19–C21": 1.53, "C19–C25": 1.52, "C29–C33": 1.51, "C33–N34": 1.34, "N34–C35": 1.48, "C35–C37": 1.53, "C35–C41": 1.53, "Ni1–N45": 1.93, "C33–N45": 1.34, "N45–C46": 1.49, "C46–C48": 1.53, "C46–C52": 1.54}, "bader_charge_e": -3.07, "bader_charges_e": {"Ni1": -1.23, "C2": 0.0, "C6": 0.92, "N7": -1.29, "C8": 0.31, "C10": 0.02, "C14": -0.02, "N18": -1.34, "C19": 0.31, "C21": 0.01, "C25": 0.0, "C29": 0.02, "C33": 0.99, "N34": -1.37, "C35": 0.34, "C37": 0.02, "C41": 0.03, "N45": -1.1, "C46": 0.33, "C48": 0.03, "C52": 0.01}, "work_function_eV": {"the_layer_alone": 4.48, "with_it": 3.05}, "wavenumbers_cm-1": "27 42 55 58 63 75 80 89 93 99 99 113 116 132 156 157 168 177 179 188 198 200 205 212 216 227 232 240 252 264 273 281 293 303 321 329 336 345 356 368 389 403 413 420 425 439 458 460 481 520 568 579 591 616 707 770 792 802 808 860 863 886 895 899 900 903 912 926 929 932 940 974 989 991 1003 1008 1036 1080 1083 1106 1109 1110 1112 1116 1122 1144 1152 1159 1173 1257 1264 1280 1301 1310 1314 1316 1326 1330 1338 1342 1344 1347 1353 1355 1359 1364 1366 1368 1394 1408 1411 1418 1422 1423 1429 1430 1432 1432 1435 1440 1441 1442 1443 1447 1449 1455 1458 1460 1463 1465 1480 2863 2870 2884 2888 2921 2923 2929 2938 2941 2945 2946 2948 2953 2959 2976 2987 2991 2992 2998 3001 3003 3005 3006 3008 3009 3010 3019 3032 3034 3041 3041 3049 3054 3084", "structure_Å": "Ni1 0.00 0.00 3.67; C2 1.32 -4.86 5.16; H3 0.60 -5.63 4.83; H4 2.33 -5.25 4.95; H5 1.22 -4.75 6.25; C6 1.05 -3.59 4.37; N7 2.04 -2.86 3.87; C8 3.38 -3.03 4.54; H9 3.70 -4.08 4.42; C10 3.29 -2.68 6.03; H11 2.70 -3.39 6.62; H12 4.30 -2.65 6.46; H13 2.84 -1.68 6.14; C14 4.47 -2.17 3.93; H15 5.44 -2.46 4.37; H16 4.31 -1.10 4.15; H17 4.55 -2.32 2.84; N18 -0.28 -3.30 4.12; C19 -1.11 -3.53 5.36; H20 -1.02 -4.59 5.65; C21 -0.57 -2.63 6.48; H22 -1.22 -2.70 7.37; H23 -0.55 -1.59 6.14; H24 0.45 -2.90 6.79; C25 -2.60 -3.25 5.18; H26 -3.10 -3.40 6.15; H27 -2.79 -2.22 4.86; H28 -3.07 -3.94 4.47; C29 1.13 2.25 7.18; H30 1.12 3.35 7.08; H31 2.02 1.99 7.75; H32 0.25 1.95 7.76; C33 1.15 1.58 5.83; N34 2.31 1.47 5.14; C35 3.64 1.97 5.56; H36 4.24 1.85 4.64; C37 3.69 3.47 5.88; H38 4.73 3.82 5.79; H39 3.35 3.70 6.90; H40 3.09 4.04 5.16; C41 4.33 1.11 6.62; H42 4.36 0.06 6.31; H43 3.84 1.17 7.61; H44 5.37 1.45 6.75; N45 0.04 1.10 5.26; C46 -1.32 1.59 5.63; H47 -1.91 1.36 4.73; C48 -2.00 0.81 6.77; H49 -3.01 1.22 6.93; H50 -1.45 0.88 7.72; H51 -2.10 -0.25 6.51; C52 -1.44 3.11 5.83; H53 -2.48 3.41 5.63; H54 -0.79 3.65 5.11; H55 -1.18 3.44 6.85; Al(l) -0.84 -1.97 2.65; Al(l) 1.70 -1.62 2.29; Al(l) -0.67 1.13 1.77; Al(l) 2.06 1.00 3.31; Al(l) -0.65 -4.66 2.08"}}, "notes": ["Ni(iPr-amd)2* is bound differently on the clean face (Ni to 2 Al and 2 Ni; N to 1 Al (×2)), so the two faces' values are of unlike states."], "doubts": ["Some of these results are doubtful; see the notes after them."], "notes_on_the_results": {"doubts": ["Ni(iPr-amd)2* moves an atom of the slab or the layer by 1.48 Å, so it doesn't simply lie on the face as that was cut.", "On a rigid slab the saddle has no imaginary mode, so its lowest one is left out of the rates.", "The top moves an atom of the slab or the layer by 1.49 Å, so it doesn't simply lie on the face as that was cut."]}, "run_times": ["a search for a fragment's layers with the learned potential PET-MAD (146 atoms): 3,855 s on 16 vCPUs (AMD EPYC).", "anneals by molecular dynamics, and relaxations with a learned potential, and not DFT (132 atoms): 59 s on one shared H100.", "relaxations with a learned potential, and not DFT (132 atoms): 1 s on one shared H100.", "rev-vdW-DF2 relaxation of a slab in our DFT code, 5 runs (132 atoms): 71 to 264 s each on 16 vCPUs (AMD EPYC).", "rev-vdW-DF2 single point on a slab in our DFT code, with a search for lower electronic states, 4 runs (132 to 187 atoms): 49 to 869 s each on 16 vCPUs (AMD EPYC).", "a search for a fragment's poses with the learned potential PET-MAD (187 atoms): 2,725 s on 16 vCPUs (Intel Xeon).", "a search for a step's saddles with the learned potential PET-MAD, 2 runs (187 atoms): 4,688 to 6,470 s each on 16 vCPUs (AMD EPYC).", "rev-vdW-DF2 search for a saddle and its ends in our DFT code, with the learned potential PET-MAD choosing the steps, 2 runs (187 atoms): 906 to 19,401 s each on 16 vCPUs (AMD EPYC, Intel Xeon).", "r²SCAN+rVV10 single point on a slab in our DFT code, with a search for lower electronic states, 2 runs (132 to 187 atoms): 278 to 943 s each on 16 vCPUs (AMD EPYC, Intel Xeon).", "optB88-vdW single point on a slab in our DFT code, with a search for lower electronic states, 2 runs (132 to 187 atoms): 141 to 189 s each on 16 vCPUs (Intel Xeon).", "RPBE single point on a slab in our DFT code, with a search for lower electronic states, 2 runs (132 to 187 atoms): 81 to 125 s each on 16 vCPUs (AMD EPYC, Intel Xeon).", "rev-vdW-DF2 force constants of an adsorbate by finite differences in our DFT code, 10 runs (187 atoms): 986 to 4,348 s each on 16 vCPUs (AMD EPYC, Intel Xeon)."]}